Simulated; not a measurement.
{"formula": "CaLaSe2", "space_group": "I4_1/amd", "property": "optical response and colour of a metal", "method": {"name": "r²SCAN+rVV10", "program": "dft", "known_error": "In our tests on 21 metals, its reflectance near 633 nm missed the measured one by 4 percentage points in the median, but by 19 to 28 in copper, TiN and AuAl₂, and in an earlier test by 38 in VN."}, "notes": ["The spectrum is that of independent particles, without local fields or spin–orbit coupling. The free electrons' damping isn't calculated, but taken as 0.1 eV. The transitions between bands are smeared by 0.1 eV, and their lifetimes, which would smooth peaks and dips, are left out.", "A reflectance is a flat surface's at normal incidence, and the colour is that of its mirror reflection in daylight. They and ε are means over polarisations. The film is free-standing and has that mean ε, and the sunlight is AM1.5G. The sphere is far smaller than the wavelength, and a value for a range is a mean over photon energy. The dip is the lowest clear local minimum from 390 to 750 nm, and its place is only rough.", "r²SCAN+rVV10 misplaces the f levels of La, so the transitions from or to them are unreliable.", "The lowest plasmon is taken as the first energy at which ε₁ rises through zero with an ε₂ under 2, or under 5 if that zero is sharp. The strongest peak of energy loss can lie far higher."], "structure": {"origin_choice": 2, "cell": {"a": 6.007, "c": 11.979}, "sites": [["Ca", "4a", 0, 0.75, 0.125], ["La", "4b", 0, 0.25, 0.375], ["Se", "8e", 0, 0.25, 0.1191]], "relaxed_in": "r²SCAN+rVV10", "starting_structure": "a calculated one from the Alexandria database"}, "values": {"unscreened_plasma_energy_of_free_electrons_eV": 3.77, "least_unscreened_plasma_energy_over_polarisations_eV": 3.19, "polarisation_of_plasmon_and_onset": "across c", "lowest_plasmon_eV": 1.6, "interband_onset_eV": null, "width_of_clear_window_above_plasmon_eV": 0.03, "reflectance_percent": {"450 nm": 10, "550 nm": 12, "633 nm": 17, "650 nm": 15}, "permittivity_at_633_nm": {"ε1": 1.7, "ε2": 2.8}, "dip_in_reflectance": {"wavelength_nm": 480, "reflectance_percent": 9}, "interband_ε2": {"0.5 eV": 1.4, "0.75 eV": 14, "1 eV": 4.0, "1.25 eV": 1.6, "1.5 eV": 1.1, "2 eV": 2.6, "3 eV": 0.72, "5 eV": 8.3}, "colour_CIELAB": {"L*": 42, "a*": 9, "b*": 7, "C*": 12}, "sunlight_absorbed_by_an_opaque_piece_percent": 61, "daylight_through_a_10_nm_film_percent": 79, "width_of_hyperbolic_range_eV": 0.0, "absorption_of_a_small_sphere_in_water_um2_per_um3": {"400 to 700 nm": 11, "700 to 1350 nm": 28}, "mean_interband_ε2_from_800_to_2500_nm": 4.6}, "ground_state": {"method": "r²SCAN+rVV10", "program": "dft", "energy_above_hull_meV_per_atom": 53, "magnetic_order": "none"}, "notes_on_the_results": {"notes": ["The free electrons' plasma energy is 3.77 eV (4.0 across c and 3.2 along c). The plasmon is given for light polarised across c, where the crystal conducts best. With the transitions between bands, the lowest plasmon lies at 1.60 eV, where that polarisation's ε₁ rises through zero and ε₂, with the free electrons' part, is 1.3. By axis, the lowest plasmons are: 1.60 eV across c and 1.68 eV (a zero at 0.58 eV is too damped) along c.", "Up to 8 eV, the mean ε₂ of the transitions between bands has local peaks of 14 at 0.8 eV, 2.6 at 2.0 eV and 8.6 at 5.2 eV. For light polarised across c, the ε₂ of the transitions between bands is already over 1 at 0.3 eV, the lowest energy that is looked at, so no onset is given. But it falls under 1 higher up. Counting only energies below 5 eV, it stays there longest from 2.45 eV, and that stretch ends at 3.36 eV. It stays under 1 from the plasmon up to 1.63 eV, which is a clear window of 0.03 eV, less than the transitions are smeared by.", "At 633 nm, depending on the polarisation, it reflects 20% across c and 11% along c, a contrast of 9 points.", "Between 0.5 and 5 eV, a small sphere of it in water absorbs with its most prominent peak at 1.36 eV, where its cross-section for each volume is 97 μm² per μm³ and ε is −3.5 + 1.2i for the polarisation that absorbs most. The sphere's plasmon needs ε₁ near −3.5 and a small ε₂.", "From 0.59 eV to 0.71 eV, ε₁ is negative for one polarisation and positive for another, and that is the widest of several such stretches. But to count as hyperbolic it has to be larger in size than ε₂ in both, and no such range is 0.05 eV wide. Within that stretch it comes nearest at 0.64 eV, where ε is −35 + 8.6i across c and 7.5 + 22i along c."]}, "run_times": {"this_property": ["r²SCAN+rVV10 single point with independent-particle optics (8 atoms, 245 k-points, 150 bands, k·p interpolation between the k-points): 75 s on 4 vCPUs (AMD EPYC)."]}}